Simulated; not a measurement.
{"formula": "NbSnSb", "space_group": "Fddd", "property": "orbital make-up of the electronic states", "method": {"name": "r²SCAN, with Löwdin's projections of the states", "program": "our DFT code", "known_error": "In our tests on 61 crystals, our DFT code and VASP agreed within 0.05 eV on a centre and 1 point on a share nine times in ten, but another choice of orbitals often changes a share by 10 to 60% of itself, and typically moves a centre by 0.1 eV, or by 0.3 for an early metal's d and 0.7 for a metal's p."}, "notes": ["Our DFT code projects the states on free atoms' orbitals, made orthogonal by Löwdin's method, and our own script averages over energy, so counts and shares are approximate.", "A shell's centre is the mean energy of the middle 80% of its filled states, over all its element's atoms, and its marks are the means around their 10% and 90% points. Its count includes its share of the bonds, so a formally empty shell has one too.", "Energies are from the Fermi level, and states are counted down to −17 eV. A shell may have gaps between its marks, so its centre is a mean and needn't be a level. Weight in a distant band can pull a mark far out, and the centre too.", "Densities of states are of both spins, and are converged to about 5%, except beside narrow peaks and in dips. Those at the Fermi level are averaged over about 0.1 eV, so beside a steep edge they take in its tail.", "The rest of the states lies in shells that aren't named, such as most elements' outer s, or in no orbital, as between the atoms. Most metals' empty p shells aren't projected on, so their neighbours' counts and shares take in part of that weight.", "These states are calculated without spin–orbit coupling, which would split Sb 5p and Sn 5p.", "The remaining notes are on the crystal's structure and ground state.", "r²SCAN puts grey tin, the reference for Sn, about 0.1 eV per atom too far below white tin, the metal (against the real difference in Mehl et al., arXiv:2010.07168). So a metal's formation energy can be about 0.1 eV too high for each Sn atom, as our fit to measured intermetallics also finds, with a wide scatter. That changes its energy above the hull only where elemental Sn is a competing phase."], "caution": "The crystal's structure or ground state is in some doubt; see the notes after the results.", "structure": {"origin_choice": 2, "cell": {"a": 5.531, "b": 9.882, "c": 19.506}, "sites": [["Nb", "16g", 0.125, 0.125, 0.2513], ["Sn", "16f", 0.125, 0.2937, 0.125], ["Sb", "16g", 0.125, 0.125, 0.5503]], "relaxed_in": "r²SCAN", "starting_structure": "a calculated one from the Alexandria database"}, "values": {"filled_shells": {"Nb 4d": {"electrons_per_atom": 4.5, "centre_eV": -2.57, "lower_mark_eV": -6.2, "upper_mark_eV": -0.8}, "Sn 5s": {"electrons_per_atom": 1.4, "centre_eV": -7.57, "lower_mark_eV": -9.6, "upper_mark_eV": -3.8}, "Sn 5p": {"electrons_per_atom": 2.5, "centre_eV": -3.25, "lower_mark_eV": -7.9, "upper_mark_eV": -1.0}, "Sb 5s": {"electrons_per_atom": 1.6, "centre_eV": -9.88, "lower_mark_eV": -11.8, "upper_mark_eV": -5.5}, "Sb 5p": {"electrons_per_atom": 3.2, "centre_eV": -3.58, "lower_mark_eV": -7.2, "upper_mark_eV": -1.5}}, "states_at_the_fermi_level_per_eV_per_atom": 0.37, "mean_states_per_eV_per_atom_in_ranges_from_the_fermi_level": {"−1.5 to 0 eV": 0.4, "−0.3 to 0 eV": 0.29, "0 to 0.3 eV": 0.43, "0 to 1.5 eV": 0.64}, "shares_at_the_fermi_level_percent": {"Nb 4d": 62, "Sn 5p": 21, "Sb 5p": 9, "Sb 5s": 2, "Sn 5s": 2, "the rest": 4}, "states_at_the_fermi_level_per_eV_per_atom_of_its_element": {"Nb 4d": 0.7, "Sn 5s": 0.018, "Sn 5p": 0.23, "Sb 5s": 0.022, "Sb 5p": 0.11}}, "ground_state": {"method": "r²SCAN", "program": "our DFT code", "energy_above_hull_meV_per_atom": 20, "magnetic_order": "none"}, "notes_on_the_results": {"notes": ["Within 1.5 eV of the Fermi level the density of states, per eV and atom and averaged over about 0.1 eV, is highest (0.85) at +1.35 eV. Within 1.5 eV of the Fermi level it is lowest (0.24) at −0.45 eV.", "The remaining notes are on the crystal's structure and ground state.", "Learned potentials relaxed some other structures of this formula and put them higher, and DFT didn't calculate them, so one may still be lower."]}, "run_times": {"this_property": ["Our DFT code, r²SCAN single point with density of states (12 atoms, 8×8×8 k-mesh, 14×14×14 k-mesh for the density of states): 79 s on 16 vCPUs (AMD EPYC)."]}}